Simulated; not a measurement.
{"film": "amorphous In–Ga–Zn oxide (In:Ga:Zn = 3:2:1)", "defect": "one added H", "series": "Added H atoms in amorphous In–Ga–Zn oxide (In:Ga:Zn = 3:2:1), from site to site", "method": "Plane-wave PAW DFT in our DFT code, at the one k-point (¼, ¼, ¼) and at the film's own fixed lattice. r²SCAN found the structures, with the middle of a smooth cutoff at 330 eV in the searches and then at 540 eV. HSE06, DD-PBE0 and HISS are single points at those structures, at 510 eV. DD-PBE0 has 1/ε∞ = 0.267 of exact exchange, by the film's calculated ε∞, and HISS is a double range-separated hybrid. An even number of electrons was relaxed without spin, and then tested for a lower magnetic state in r²SCAN, but in the hybrids only at saddles with a narrow gap. \"HSE06, relaxed\" is no single point, but has each structure converged again in HSE06. At each charge DFT relaxed starting structures about the site, and for a full shell that stayed there a learned potential proposed more. The lowest form at the site was taken, which needn't be the lowest in the cell. Where hops were searched, it then settled, step by step, into any lower minimum that it reaches with its electrons kept, either over less than 0.2 eV or, if that minimum is no hop away, by a way no higher than its lowest hop. Values are for the settled form unless they say otherwise. H was searched throughout one sphere, of radius 3.5 Å about an O, so its forms lie at different places. At +1 it's a hydroxyl. At −1 it was searched as H⁻ on metal, and separately as a hydroxyl beside two electrons that metals trap within 4.2 Å of the H, and a level takes the lower of those in each method unless it says otherwise. That second search mostly began by drawing two metals together as the O between them made way. It had no learned potential, hops or settling, so how fast its form arises is unknown, and charge 0 wasn't started from it. A hop moves an O or H by over 1.5 Å to another site, or changes what an H is bonded to. It keeps any trapped electrons at every minimum and saddle on its way, and in r²SCAN has a barrier back of at least 0.15 eV. Its barrier is r²SCAN's highest saddle over the start, with no zero-point energy or correction for images. Where it has several, those within 0.1 eV of that one were tested too, and some lower ones, as where its prefactor is large. Its rate adds the waiting time over any of them that lengthens the wait by a quarter or more in some method. An untested one may still be the slowest. A rate is along that one way, and counts no time in any minimum but the start. A hop's end may fall further. A single hop may be undone, so these aren't the activation energies of diffusion. Climbing-image nudged elastic bands (NEBs) ran towards the likeliest neighbouring minima. A saddle was sought at each hump, and any that converged was relaxed down both sides, until saddles, or NEBs with no hump, joined the two ends, or a few rounds had run. The lowest hops found are given, with each sort of end in turn. Rates are from harmonic transition-state theory with quantum modes and no thermal expansion, times Skodje and Truhlar's tunnelling factor for a parabolic barrier. A prefactor is one saddle's rate divided by exp(−barrier/kT), so it includes the zero-point energy, which the barrier leaves out. Every method's rate has r²SCAN's prefactor, in which any other mode within 15 cm⁻¹ of zero counts as 15. The modes are the whole cell's, at the lower cutoff. Structures and charges are r²SCAN's. In, Ga and Zn count as bonded to O within 2.65, 2.35 and 2.5 Å, and to H within 2.45, 2.2 and 2.25. A bond to O is broken or made if it passes that by 0.15 Å on both sides. Coordinates are in Å from the O, the vacant site, the H or the middle of two H.", "film's_making": "The film is modelled by 8 cubic, periodic and stoichiometric cells of 174 atoms, with no surface and no hydrogen of their own. A learned potential cooled each from a melt, at 10 K/ps from 1,900 to 700 K, at no pressure. r²SCAN relaxed the cells to zero pressure, though a cube keeps a shear stress of about 1 GPa, and aged them: it put a vacancy (neutral, and +2) or a proton at each O, or a hydride beside each metal atom, relaxed, undid that and relaxed again, and kept any form that was over 0.04 eV lower with no O–O or metal–metal bond. A wider search can still find lower ones. A sputtered or ALD film isn't made so, and its structure may differ.", "known_errors": "At 34 sites r²SCAN's search was repeated with twice the effort and another seed. Of their 50 lowest barriers, 37 stayed within 0.05 eV. The rest moved by a median of 24%, and three several-fold, mostly as the defect began in another form. At the full cutoff and with opposite finite differences, 12 hops' r²SCAN prefactors moved by 0.08 of a decade (root mean square; 20%), but the harmonic approximation itself wasn't tested. Converged again in cells eight times as large, in r²SCAN at the lower cutoff, 61 barriers moved by 0.10 eV (root mean square; 12% of their mean), and most where the defect rearranges the film widely. Nine more had saddles whose filled level lay over r²SCAN's conduction edge or within 0.3 eV of it, and at least four of those ionised. Even with their electrons kept at the defect, the nine fell by 25% on average (17% in HSE06 at those structures), and two by over 75%. At the same structures, 31 r²SCAN barriers differed in VASP by 0.05 eV (root mean square; 6%). Against the RPA at the same structures, 36 barriers of defects with H were on average 12% lower in r²SCAN, and 7 to 8% in HSE06 and DD-PBE0, while HISS's scattered by 12%. For 24 of bare vacancies, the root mean square difference was 5% in HSE06 and DD-PBE0, 10% in r²SCAN and 14% in HISS. ", "lab_check": "We found no measurement of single hops in a film, or of H⁻'s, so only H⁺'s long-range diffusion was tested. For H⁺ in crystalline In₂O₃, HSE06's diffusivity at 450 °C was 6 times the measured one, within our bar of 30 times, but its activation energy was 44% (0.21 eV) too high, which misses our bar of 25%. In amorphous InGaZnO₄, HSE06's diffusivity (a geometric mean of eight cells) was off from four measured ones by a factor of 12 (from the logarithms' root mean square), within the bar of 30, being about 12 times too low at 100 °C and 19 times too high at 400. Its activation energy was 54% (0.44 eV) over the slope through those four, which misses the bar of 25%, and the other methods' were 46 to 68% over. The search was widened after the first comparison, in which HSE06 had a factor of 14 and 61%. The four are from one study, by way of a later paper's figure, of films rich in H whose ratio we took to be 1:1:1, and don't lie on one line: deuterium's slope up to 200 °C is 0.89 eV, and H's from 300 °C is 1.29. In crystalline ZnO, where we set no bar as measured slopes disagree, HSE06's diffusivity at 300 °C was about 85 times two measured ones, which traps may lower. Models of films' anneals and transistors' drift that were built on like calculations have missed their tests against measurements.", "cell": {"atoms": "In36 Ga24 Zn12 O102", "side_Å": 13.08, "film's_density_g/cm³": 6.15}, "site": "cell 8, site 107, an O that was chosen at random, apart from its cell's others", "charges": [{"charge": "+1", "start": {"hydrogen_is": "a hydroxyl", "hydrogen": [{"nearest_O_Å": 0.969, "next_O_Å": 2.27, "between_those_O_Å": 2.92, "nearest_O's_metals": "Ga at 1.88 Å (4 O), Zn at 2.07 Å (5 O)", "Bader_charge_e": 0.59}]}, "search": "16 relaxations at neighbouring places, 43 NEBs and 53 saddles", "hops": [{"hop": "the proton moves to another O", "saddles_on_the_way": 4, "H_moves_Å": [3.78], "film's_change": {"furthest_move": "Ga by 1.10 Å", "move_over_0.5_Å": "1 Ga, 1 In and 1 O", "bonds_broken": "1 In–O and 2 Ga–O", "bonds_made": "2 In–O and 1 Ga–O"}, "saddle": {"its_unstable_mode_moves_most": "H", "hydrogen": [{"nearest_O_Å": 1.157, "next_O_Å": 1.3, "between_those_O_Å": 2.43, "nearest_O's_metals": "Ga at 1.82 Å (4 O), Zn at 2.09 Å (5 O)", "Bader_charge_e": 0.63}], "atoms_within_3.5_Å_of_the_moving_H_xyz": "H 0.00 0.00 0.00; O 0.95 0.02 0.66; O -1.04 -0.35 -0.69; Ga 0.45 -1.26 1.85; Ga -0.48 -1.69 -1.79; O 1.08 1.96 -1.16; Ga 2.06 0.42 -1.49; O 1.32 -1.24 -2.06; Zn -2.76 0.12 0.15; O -1.96 1.40 1.52; Zn -0.59 2.37 -2.03; Zn 2.80 0.44 1.55; O -1.03 -1.08 2.90; O 0.90 -2.96 1.29", "imaginary_wavenumber_cm⁻¹": 626}, "end": {"hydrogen_is": "a hydroxyl", "hydrogen": [{"nearest_O_Å": 0.978, "next_O_Å": 1.76, "between_those_O_Å": 2.65, "nearest_O's_metals": "Ga at 1.86 Å (4 O), Zn at 1.93 Å (5 O)", "Bader_charge_e": 0.61}]}, "end_over_the_start_eV": {"r²SCAN": -0.36, "HSE06": -0.29, "DD-PBE0": -0.29, "HISS": -0.26, "HSE06, relaxed": -0.29}, "barrier_eV": {"r²SCAN": 0.58, "HSE06": 0.64, "DD-PBE0": 0.66, "HISS": 0.8, "HSE06, relaxed": 0.63}, "barrier's_range_across_methods": {"eV": 0.21, "percent_of_their_mean": 32}, "zero-point_change_eV": -0.16, "other_saddles_that_slow_it": [{"over_r²SCAN's_highest_eV": {"r²SCAN": -0.03, "HSE06": -0.03, "DD-PBE0": -0.05, "HISS": -0.12}, "imaginary_wavenumber_cm⁻¹": 74, "zero-point_change_eV": -0.05, "prefactor_THz": {"100 °C": 110.0, "250 °C": 91.0, "400 °C": 83.0}}, {"over_r²SCAN's_highest_eV": {"r²SCAN": -0.12, "HSE06": -0.09, "DD-PBE0": -0.1, "HISS": -0.14}, "imaginary_wavenumber_cm⁻¹": 110, "zero-point_change_eV": -0.04, "prefactor_THz": {"100 °C": 20.0, "250 °C": 18.0, "400 °C": 17.0}}, {"over_r²SCAN's_highest_eV": {"r²SCAN": -0.32, "HSE06": -0.38, "DD-PBE0": -0.41, "HISS": -0.57}, "imaginary_wavenumber_cm⁻¹": 159, "zero-point_change_eV": -0.02, "prefactor_THz": {"100 °C": 7.6, "250 °C": 7.6, "400 °C": 7.7}}], "rates": {"100 °C": {"prefactor_THz": 4300.0, "log10_of_the_rate_per_second": {"r²SCAN": 6.4, "HSE06": 5.6, "DD-PBE0": 5.4, "HISS": 4.2, "HSE06, relaxed": 5.6}, "range_in_decades": 2.3, "H's_rate_over_D's": 1.2}, "250 °C": {"prefactor_THz": 1400.0, "log10_of_the_rate_per_second": {"r²SCAN": 8.4, "HSE06": 7.7, "DD-PBE0": 7.6, "HISS": 6.7, "HSE06, relaxed": 7.7}, "range_in_decades": 1.7, "H's_rate_over_D's": 1.2}, "400 °C": {"prefactor_THz": 760.0, "log10_of_the_rate_per_second": {"r²SCAN": 9.4, "HSE06": 8.9, "DD-PBE0": 8.8, "HISS": 8.1, "HSE06, relaxed": 8.9}, "range_in_decades": 1.3, "H's_rate_over_D's": 1.2}}, "notes": ["Its rates, and H's over D's (in r²SCAN), count the other saddles given too, while the barrier and the prefactor beside them are those of r²SCAN's highest alone. A height over it is from single points at both saddles, as the search left them, with spin tested only at a narrow gap. Relaxed HSE06 takes HSE06's."]}, {"hop": "the proton moves to another O", "saddles_on_the_way": 1, "H_moves_Å": [1.7], "film's_change": {"furthest_move": "In by 0.94 Å", "move_over_0.5_Å": "2 In, 3 O and 1 Ga", "bonds_broken": "2 In–O", "bonds_made": "2 In–O and 1 Ga–O"}, "saddle": {"its_unstable_mode_moves_most": "H", "hydrogen": [{"nearest_O_Å": 1.162, "next_O_Å": 1.33, "between_those_O_Å": 2.38, "nearest_O's_metals": "Ga at 1.99 Å (4 O), Ga at 2.02 Å (5 O), In at 2.21 Å (5 O)", "Bader_charge_e": 0.62}], "atoms_within_3.5_Å_of_the_moving_H_xyz": "H 0.00 0.00 0.00; O 0.34 -0.92 -0.63; O 0.02 1.32 0.10; Ga 0.82 0.69 -1.74; Ga 1.23 1.50 1.55; Ga -1.17 -2.07 -1.23; O -0.71 -1.36 2.21; O 2.10 -0.13 1.79; O -2.33 -0.67 -1.48; In 1.16 -2.03 1.96; In 2.24 -1.88 -1.20; Zn -1.58 2.66 0.67; Zn -1.30 0.30 2.90; O -0.57 1.22 -2.93; O 2.46 1.50 -1.55; O 1.43 -0.66 -3.06", "imaginary_wavenumber_cm⁻¹": 970}, "end": {"hydrogen_is": "a hydroxyl", "hydrogen": [{"nearest_O_Å": 0.997, "next_O_Å": 1.83, "between_those_O_Å": 2.8, "nearest_O's_metals": "Ga at 2.06 Å (5 O), Ga at 2.06 Å (5 O), In at 2.22 Å (5 O)", "Bader_charge_e": 0.62}]}, "end_over_the_start_eV": {"r²SCAN": 0.38, "HSE06": 0.5, "DD-PBE0": 0.51, "HISS": 0.62, "HSE06, relaxed": 0.49}, "barrier_eV": {"r²SCAN": 0.89, "HSE06": 0.96, "DD-PBE0": 0.98, "HISS": 1.11, "HSE06, relaxed": 0.97}, "barrier's_range_across_methods": {"eV": 0.22, "percent_of_their_mean": 22}, "zero-point_change_eV": -0.16, "rates": {"100 °C": {"prefactor_THz": 6200.0, "log10_of_the_rate_per_second": {"r²SCAN": 3.8, "HSE06": 2.8, "DD-PBE0": 2.5, "HISS": 0.9, "HSE06, relaxed": 2.8}, "range_in_decades": 3.0, "H's_rate_over_D's": 4.9}, "250 °C": {"prefactor_THz": 1500.0, "log10_of_the_rate_per_second": {"r²SCAN": 6.6, "HSE06": 5.9, "DD-PBE0": 5.7, "HISS": 4.5, "HSE06, relaxed": 5.9}, "range_in_decades": 2.1, "H's_rate_over_D's": 3.1}, "400 °C": {"prefactor_THz": 720.0, "log10_of_the_rate_per_second": {"r²SCAN": 8.2, "HSE06": 7.6, "DD-PBE0": 7.5, "HISS": 6.6, "HSE06, relaxed": 7.6}, "range_in_decades": 1.6, "H's_rate_over_D's": 2.4}}}, {"hop": "the proton moves to another O", "saddles_on_the_way": 1, "H_moves_Å": [2.22], "film's_change": {"furthest_move": "In by 1.19 Å", "move_over_0.5_Å": "1 In, 1 Ga and 6 O", "bonds_broken": "4 In–O and 2 Ga–O", "bonds_made": "4 In–O and 1 Ga–O"}, "saddle": {"its_unstable_mode_moves_most": "H", "hydrogen": [{"nearest_O_Å": 1.186, "next_O_Å": 1.34, "between_those_O_Å": 2.51, "nearest_O's_metals": "Ga at 1.86 Å (4 O), Ga at 2.02 Å (5 O)", "Bader_charge_e": 0.62}], "atoms_within_3.5_Å_of_the_moving_H_xyz": "H 0.00 0.00 0.00; O -0.71 -0.70 -0.65; O 0.76 0.99 0.48; O 1.87 -1.33 -0.72; Ga -1.20 0.76 -1.95; Ga 0.23 -2.29 -0.90; O -1.89 1.65 -0.47; Zn -0.57 2.42 0.94; Ga 2.06 0.10 -1.91; O 0.56 0.98 -2.60; Ga 2.15 1.03 1.69; O 0.29 -1.67 2.43; O -1.58 1.33 2.26; Zn -0.26 0.02 3.10; Zn -2.89 0.63 0.98", "imaginary_wavenumber_cm⁻¹": 974}, "end": {"hydrogen_is": "a hydroxyl", "hydrogen": [{"nearest_O_Å": 0.984, "next_O_Å": 2.0, "between_those_O_Å": 2.92, "nearest_O's_metals": "Ga at 1.87 Å (4 O), In at 2.30 Å (5 O)", "Bader_charge_e": 0.61}]}, "end_over_the_start_eV": {"r²SCAN": 0.2, "HSE06": 0.27, "DD-PBE0": 0.27, "HISS": 0.27, "HSE06, relaxed": 0.27}, "barrier_eV": {"r²SCAN": 1.1, "HSE06": 1.09, "DD-PBE0": 1.1, "HISS": 1.18, "HSE06, relaxed": 1.08}, "barrier's_range_across_methods": {"eV": 0.1, "percent_of_their_mean": 9}, "zero-point_change_eV": -0.13, "rates": {"100 °C": {"prefactor_THz": 1700.0, "log10_of_the_rate_per_second": {"r²SCAN": 0.4, "HSE06": 0.5, "DD-PBE0": 0.3, "HISS": -0.7, "HSE06, relaxed": 0.7}, "range_in_decades": 1.3, "H's_rate_over_D's": 5.3}, "250 °C": {"prefactor_THz": 440.0, "log10_of_the_rate_per_second": {"r²SCAN": 4.1, "HSE06": 4.2, "DD-PBE0": 4.0, "HISS": 3.3, "HSE06, relaxed": 4.3}, "range_in_decades": 1.0, "H's_rate_over_D's": 3.2}, "400 °C": {"prefactor_THz": 220.0, "log10_of_the_rate_per_second": {"r²SCAN": 6.1, "HSE06": 6.2, "DD-PBE0": 6.1, "HISS": 5.5, "HSE06, relaxed": 6.3}, "range_in_decades": 0.7, "H's_rate_over_D's": 2.5}}}]}, {"charge": "−1", "start": {"hydrogen_is": "H on metal", "hydrogen": [{"nearest_O_Å": 2.563, "its_metals": "Zn at 1.70 Å (4 O), Zn at 1.82 Å (5 O)", "Bader_charge_e": -0.46}]}, "search": "22 relaxations at neighbouring places, 14 NEBs and 16 saddles", "ionising": "It can give electrons to the conduction band, as it becomes a hydroxyl. In r²SCAN the lowest such way found has its top 1.24 eV over the start. That is only an upper bound, and has no rate, since the band lies well over its true edge at this k-point.", "hops": [{"hop": "H moves among the metals", "saddles_on_the_way": 1, "H_moves_Å": [4.78], "film's_change": {"furthest_move": "O by 0.82 Å", "move_over_0.5_Å": "1 O", "bonds_broken": "1 In–O"}, "saddle": {"its_unstable_mode_moves_most": "H", "hydrogen": [{"nearest_O_Å": 2.26, "its_metals": "Ga at 1.88 Å (4 O), In at 1.94 Å (5 O)", "Bader_charge_e": -0.46}], "atoms_within_3.5_Å_of_the_moving_H_xyz": "H 0.00 0.00 0.00; Ga -0.55 -1.08 1.44; In -1.36 0.84 -1.10; O -1.98 -1.09 0.02; O 1.34 -0.80 1.71; O 0.38 1.94 -1.51; In 2.11 0.81 -1.63; O 2.69 1.24 0.41; In -1.09 -2.32 -1.72; Ga 1.90 0.96 2.25; O 0.41 -3.05 -0.50; O -1.97 2.47 0.10; Zn 2.83 -1.37 0.59; O -1.20 -0.21 2.98; O -0.86 -0.72 -3.10; Zn -0.64 3.04 1.36", "imaginary_wavenumber_cm⁻¹": 210}, "end": {"hydrogen_is": "H on metal", "hydrogen": [{"nearest_O_Å": 2.58, "its_metals": "In at 1.92 Å (5 O), In at 1.94 Å (5 O)", "Bader_charge_e": -0.45}]}, "end_over_the_start_eV": {"r²SCAN": -0.41, "HSE06": -0.46, "DD-PBE0": -0.46, "HISS": -0.49, "HSE06, relaxed": -0.45}, "barrier_eV": {"r²SCAN": 0.6, "HSE06": 0.55, "DD-PBE0": 0.55, "HISS": 0.58, "HSE06, relaxed": 0.55}, "barrier's_range_across_methods": {"eV": 0.05, "percent_of_their_mean": 9}, "zero-point_change_eV": -0.02, "rates": {"100 °C": {"prefactor_THz": 13.0, "log10_of_the_rate_per_second": {"r²SCAN": 5.0, "HSE06": 5.7, "DD-PBE0": 5.6, "HISS": 5.3, "HSE06, relaxed": 5.6}, "range_in_decades": 0.7, "H's_rate_over_D's": 1.3}, "250 °C": {"prefactor_THz": 12.0, "log10_of_the_rate_per_second": {"r²SCAN": 7.3, "HSE06": 7.8, "DD-PBE0": 7.7, "HISS": 7.5, "HSE06, relaxed": 7.7}, "range_in_decades": 0.5, "H's_rate_over_D's": 1.2}, "400 °C": {"prefactor_THz": 11.0, "log10_of_the_rate_per_second": {"r²SCAN": 8.6, "HSE06": 9.0, "DD-PBE0": 8.9, "HISS": 8.7, "HSE06, relaxed": 8.9}, "range_in_decades": 0.4, "H's_rate_over_D's": 1.2}}}, {"hop": "H moves among the metals", "saddles_on_the_way": 1, "H_moves_Å": [4.14], "film's_change": {"furthest_move": "O by 0.99 Å", "move_over_0.5_Å": "3 O", "bonds_broken": "1 In–O and 1 Ga–O"}, "saddle": {"its_unstable_mode_moves_most": "H", "hydrogen": [{"nearest_O_Å": 2.169, "its_metals": "Ga at 1.82 Å (4 O), Ga at 2.03 Å (4 O), In at 2.45 Å (5 O)", "Bader_charge_e": -0.48}], "atoms_within_3.5_Å_of_the_moving_H_xyz": "H 0.00 0.00 0.00; Ga -1.34 -1.09 -0.58; Ga 1.56 -1.28 0.25; O 0.79 -1.27 -1.57; O 1.02 -0.61 1.91; O -2.13 -0.33 0.95; Zn -0.62 0.48 2.23; In 0.62 0.74 -2.25; O -1.77 0.52 -1.70; O 0.24 2.49 -1.21; O -1.23 -2.85 0.17; In -2.87 1.38 0.01; Zn 1.63 2.90 0.05; O 3.39 -0.81 0.10; O -1.95 2.29 1.79", "imaginary_wavenumber_cm⁻¹": 132}, "end": {"hydrogen_is": "H on metal", "hydrogen": [{"nearest_O_Å": 2.18, "its_metals": "Ga at 1.52 Å (4 O)", "Bader_charge_e": -0.36}]}, "end_over_the_start_eV": {"r²SCAN": 0.56, "HSE06": 0.45, "DD-PBE0": 0.45, "HISS": 0.35, "HSE06, relaxed": 0.45}, "barrier_eV": {"r²SCAN": 1.18, "HSE06": 1.16, "DD-PBE0": 1.18, "HISS": 1.31, "HSE06, relaxed": 1.16}, "barrier's_range_across_methods": {"eV": 0.15, "percent_of_their_mean": 12}, "zero-point_change_eV": -0.03, "rates": {"100 °C": {"prefactor_THz": 29.0, "log10_of_the_rate_per_second": {"r²SCAN": -2.5, "HSE06": -2.2, "DD-PBE0": -2.5, "HISS": -4.2, "HSE06, relaxed": -2.3}, "range_in_decades": 2.0, "H's_rate_over_D's": 1.0}, "250 °C": {"prefactor_THz": 26.0, "log10_of_the_rate_per_second": {"r²SCAN": 2.0, "HSE06": 2.2, "DD-PBE0": 2.0, "HISS": 0.8, "HSE06, relaxed": 2.2}, "range_in_decades": 1.4, "H's_rate_over_D's": 1.0}, "400 °C": {"prefactor_THz": 24.0, "log10_of_the_rate_per_second": {"r²SCAN": 4.5, "HSE06": 4.7, "DD-PBE0": 4.5, "HISS": 3.6, "HSE06, relaxed": 4.7}, "range_in_decades": 1.1, "H's_rate_over_D's": 1.0}}}]}], "note_on_the_runs": "A run of rough relaxations has up to four, with the time of all and the steps of the longest.", "run_times": ["rough r²SCAN relaxations of a search, in our DFT code, 10 runs (175 atoms): 493 to 2,120 s each on 4 vCPUs (AMD EPYC, Intel Xeon).", "rough r²SCAN bands, with their saddles and descents, in our DFT code, 31 runs (175 atoms): 479 to 6,277 s each on 8 vCPUs (AMD EPYC, Intel Xeon).", "rough r²SCAN bands, with their saddles and descents, in our DFT code, 26 runs (175 atoms): 187 to 5,405 s each on 4 vCPUs (AMD EPYC, Intel Xeon).", "r²SCAN saddle search and single point, in our DFT code, 6 runs (175 atoms): 192 to 852 s each on 8 vCPUs (AMD EPYC, Intel Xeon).", "single points in HSE06, DD-PBE0, HISS, with the search for lower states, in our DFT code, 10 runs (175 atoms): 42 to 74 s each on one H100.", "HSE06 saddle search and single point, in our DFT code, 5 runs (175 atoms): 33 to 45 s each on one H100.", "r²SCAN relaxation and single point, in our DFT code, 5 runs (175 atoms): 204 to 721 s each on 8 vCPUs (AMD EPYC, Intel Xeon).", "HSE06 relaxation and single point, in our DFT code, 5 runs (175 atoms): 25 to 42 s each on one H100.", "the whole cell's rough r²SCAN force constants, by finite differences, in our DFT code, 10 runs (175 atoms): 217 to 265 s each on one H100.", "single points in r²SCAN, HSE06, DD-PBE0, HISS, with the search for lower states, in our DFT code, 4 runs (175 atoms): 43 to 50 s each on one H100."]}